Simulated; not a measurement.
{"formula": "Y5Rh4Au", "space_group": "P4/mmm", "property": "relaxed structure and formation energy", "method": {"name": "r²SCAN", "program": "dft", "known_error": "On alloys and other crystals with few anions or none in our tests, it missed measured formation enthalpies by 0.05 eV per atom and volumes by 1.5% on average. Its competing phases and elements may have used any of our builds. Put on one zero, their energies agreed within 0.13 meV per atom in nine of ten, but about one magnetic run in fifty ended in another state."}, "notes": ["A learned potential took the relaxation's first steps, and DFT finished it. No distortion of lower symmetry was looked for, except any that an order of spins or orbitals brings, so the crystal may be unstable against one.", "The values with spin–orbit coupling rest on a further run, with no atom moved. All the others leave it out.", "The hull is built from a list of measured and predicted phases of these elements, in the same method. Most of those were relaxed by a learned potential and then loosely by DFT, which in a few left the potential's cell as it was.", "In our tests the cohesive energies of 22 transition metals missed by 0.4 eV per atom on average, and a compound carries its elements' errors in proportion.", "The states at the Fermi level are averaged over about 0.1 eV.", "A label such as Y1 counts that element's sites, in the structure's order.", "The formation energy is relative to hcp Y (ferromagnetic in r²SCAN, unlike the real metal; the moments lower that metal by about 40 meV per Y atom), fcc Rh and fcc Au.", "Our list of phases has no other structure of this formula, so none was compared."], "values": {"formation_energy_eV_per_atom": -0.882, "energy_above_hull_meV_per_atom": 9, "cohesive_energy_eV_per_atom": 5.46, "band_gap_eV": 0.0, "states_at_fermi_level_per_eV_per_atom": 0.46, "unenhanced_sommerfeld_coefficient_mJ_per_K2_per_mol_of_atoms": 1.09, "density_g_per_cm3": 8.5, "volume_Å3_per_atom": 20.57, "magnetic_order": "none", "formation_energy_with_spin_orbit_eV_per_atom": -0.884, "band_gap_with_spin_orbit_eV": 0.0, "states_at_fermi_level_with_spin_orbit_per_eV_per_atom": 0.47, "dimensions_of_bonding": 3, "is_polar": false, "nearest_neighbours_Å": {"Y–Rh": 2.95, "Y–Au": 3.1}, "neighbours": {"Y1": "8 Rh at 2.97 Å and 6 Y (4 at 3.42 and 2 at 3.44 Å)", "Y2": "8 Rh (4 at 2.96 and 4 at 2.98 Å) and 6 Y (4 at 3.42, 1 at 3.43 and 1 at 3.44 Å)", "Y3": "4 Rh at 2.95 Å, 4 Au at 3.10 Å and 5 Y (4 at 3.42 and 1 at 3.43 Å)", "Rh1": "8 Y (4 at 2.96 and 4 at 2.97 Å) and 6 Rh (4 at 3.42, 1 at 3.44 and 1 at 3.46 Å)", "Rh2": "8 Y (4 at 2.95 and 4 at 2.98 Å) and 5 Rh (4 at 3.42 and 1 at 3.46 Å)", "Au": "8 Y at 3.10 Å and 4 Au at 3.42 Å"}, "shortest_distances_of_other_pairs_Å": {"Rh–Au": 3.63}, "lowest_mixture_of_other_formulas": [{"formula": "YRh", "space_group": "Pm-3m", "share_of_atoms": 0.8, "formation_energy_eV_per_atom": -0.874, "structure_is_from": "the Materials Project"}, {"formula": "YAu", "space_group": "Cmcm", "share_of_atoms": 0.2, "formation_energy_eV_per_atom": -0.957, "structure_is_from": "the Materials Project"}], "energy_above_that_mixture_meV_per_atom": 9}, "structure": {"cell": {"a": 3.417, "c": 17.619}, "sites": [["Y", "1a", 0, 0, 0], ["Y", "2g", 0, 0, 0.1952], ["Y", "2g", 0, 0, 0.3901], ["Rh", "2h", 0.5, 0.5, 0.0977], ["Rh", "2h", 0.5, 0.5, 0.2939], ["Au", "1d", 0.5, 0.5, 0.5]], "relaxed_in": "r²SCAN", "before_relaxation": {"source": "a calculated one from the Alexandria database", "space_group": "P4/mmm", "cell": {"a": 3.452, "c": 17.594}, "sites": [["Y", "1a", 0, 0, 0], ["Y", "2g", 0, 0, 0.1955], ["Y", "2g", 0, 0, 0.3899], ["Rh", "2h", 0.5, 0.5, 0.0979], ["Rh", "2h", 0.5, 0.5, 0.2943], ["Au", "1d", 0.5, 0.5, 0.5]]}}, "notes_on_the_results": {"notes": ["The relaxed crystal is itself among the listed phases, one from Alexandria.", "No lower state came from starting with parallel or opposed spins."]}, "run_times": {"relaxation_and_ground_state": ["The learned potential PET-MAD, first guess at the structure, which DFT may not use (10 atoms): 13 s on 4 vCPUs (AMD EPYC).", "r²SCAN single point, 11 runs: from 9 s (10 atoms, 200 k-points, light settings) to 29 s (20 atoms, 81 k-points, spin-polarised, light settings) on 4 vCPUs (AMD EPYC), summing to 3.5 min.", "r²SCAN single point (20 atoms, 100 k-points, spin-polarised, light settings): 12 s on 16 vCPUs (AMD EPYC).", "r²SCAN relaxation, 2 runs (10 atoms, 4 steps): 10 s (256 k-points) and 10 s (400 k-points) on 16 vCPUs (AMD EPYC).", "r²SCAN single point with band energies (10 atoms, 256 k-points, bands at 126 k-points): 9 s on 16 vCPUs (AMD EPYC).", "r²SCAN single point with density of states (10 atoms, 98 k-points, 784-point k-mesh for the density of states): 22 s on 4 vCPUs (AMD EPYC).", "r²SCAN+SOC single point with density of states (10 atoms, 98 k-points, 784-point k-mesh for the density of states): 19 s on 16 vCPUs (AMD EPYC).", "Together these used 32 vCPU-minutes."]}}